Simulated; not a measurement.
{"formula": "Cs2RbWF6", "space_group": "Fm-3m", "property": "orbital make-up of the electronic states", "method": {"name": "r²SCAN+U (U = 3 eV on W), with Löwdin's projections of the states", "program": "our DFT code", "known_error": "In our tests on eleven compounds of Cr to Ni, VASP's U, which acts on other orbitals than our DFT code's, gave the d states 1 to 9 points more of the valence edge, in one made the lowest empty state another band's, and moved the d states' centre up by up to 0.4 eV and the anion's p down by up to 0.6 in the five where those were compared, while another choice of orbitals often changes a share by 10 to 60% of itself."}, "notes": ["Our DFT code projects the states on free atoms' orbitals, made orthogonal by Löwdin's method, and our own script averages over energy, so counts and shares are approximate.", "A shell's centre is the mean energy of the middle 80% of its filled states, over all its element's atoms, and its marks are the means around their 10% and 90% points. Its count includes its share of the bonds, so a formally empty shell has one too.", "What a shell has below the lowest energy that is counted, as in the 2s bands of N, O and F, is left out, so its count can be short.", "Energies are from the valence-band top, and states are counted down to −12 eV, or −17 for Cs 5p and Rb 4p. A shell may have gaps between its marks, so its centre is a mean and needn't be a level. Weight in a distant band can pull a mark far out, and the centre too.", "The U lowers the filled states of the shell that it acts on and raises the empty ones, so these figures depend on its size.", "The shares of the highest filled and the lowest empty state are means over any states that are degenerate with them. Those within 0.3 eV can differ, since a flatter band nearby can outweigh that state.", "The empty d shell of Cs isn't projected on, so the other atoms' shares take in part of that weight.", "These states are calculated without spin–orbit coupling, which would split Cs 5p, Rb 4p and W 5d.", "The remaining notes are on the crystal's structure and ground state.", "The gap in r²SCAN+U may be too narrow, but a U on Mo or W can also open a gap in a crystal that is really a metal.", "The magnetic orders were compared without spin–orbit coupling, which is strong on W, and can change which is lowest.", "r²SCAN+U can choose the wrong magnetic order, or give one to a crystal that really has none."], "caution": "Some of these results are doubtful; see the notes after them.", "values": {"filled_shells": {"Cs 5p": {"electrons_per_atom": 6.0, "centre_eV": -8.62, "lower_mark_eV": -8.8, "upper_mark_eV": -8.2}, "Rb 4p": {"electrons_per_atom": 6.0, "centre_eV": -10.42, "lower_mark_eV": -10.5, "upper_mark_eV": -9.2}, "W 5d": {"electrons_per_atom": 3.8, "centre_eV": -2.46, "lower_mark_eV": -6.1, "upper_mark_eV": 0.0}, "F 2p": {"electrons_per_atom": 5.7, "centre_eV": -4.86, "lower_mark_eV": -6.1, "upper_mark_eV": -4.2}}, "shares_within_0.3_eV_of_the_valence_band_top_percent": {"W 5d": 72, "F 2p": 26, "the rest": 2}, "shares_within_0.3_eV_of_the_conduction_band_bottom_percent": {"F 2p": 1, "the rest": 99}, "shares_of_the_highest_filled_state_percent": {"W 5d": 72, "F 2p": 27, "the rest": 1}, "shares_of_the_lowest_empty_state_percent": {"F 2p": 1, "the rest": 99}, "other_spins_edge_below_the_valence_band_top_eV": 4.05, "other_spins_edge_above_the_conduction_band_bottom_eV": 0.27, "top_and_bottom_have_opposite_spins": false}, "structure": {"cell": {"a": 9.437}, "sites": [["Cs", "8c", 0.25, 0.25, 0.25], ["Rb", "4a", 0, 0, 0], ["W", "4b", 0.5, 0.5, 0.5], ["F", "24e", 0.2801, 0, 0]], "relaxed_in": "r²SCAN+U (U = 3 eV on W)", "starting_structure": "a calculated one from the Alexandria database"}, "ground_state": {"method": "r²SCAN+U", "program": "our DFT code", "energy_above_hull_meV_per_atom": 0, "magnetic_order": "ferromagnetic", "kind_of_order_is_decided_in_this_method": false}, "notes_on_the_results": {"notes": ["The highest energy at which Cs 5p holds most of the states is −8.41 eV, and the next band begins 1.85 eV above that. The highest energy at which Rb 4p holds most of the states is −10.36 eV, and the next band begins 1.40 eV above that.", "The rest of the states lies in shells that aren't named, such as most elements' outer s, or in no orbital, as between the atoms. At the conduction-band bottom it is so large that the named shells are a poor description. Most metals' empty p shells aren't projected on, so their neighbours' counts and shares take in part of that weight.", "The remaining notes are on the crystal's structure and ground state.", "The lowest calculated mixture of competing phases rests on the fitted energy of W, with which that metal's compounds are usually off by 0.1 eV for each of its atoms, and seldom by over 0.3. Alloys and other metal-rich compounds of W are left out in r²SCAN+U, and one of them might lower the mixture.", "The magnetic order is undecided, since the lowest states are too close to rank with confidence.", "The gap depends on the order: in r²SCAN+U and on the same k-points, another state, with opposed spins and no net moment, has a gap that is 0.12 eV wider."]}, "run_times": {"this_property": ["Our DFT code, r²SCAN+U single point with density of states (10 atoms, 5×5×5 k-mesh, 10×10×10 k-mesh for the density of states, spin-polarised): 9 s on 16 vCPUs (Intel Xeon)."]}}